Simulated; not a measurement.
{"formula": "HgCdTe2", "space_group": "P3m1", "property": "electric field gradients and quadrupole couplings", "method": {"name": "r²SCAN+rVV10", "program": "dft", "known_error": "These runs use's own PAW data, which differ from the ground state's."}, "notes": ["The gradients are for atoms at rest. Vzz is the tensor's principal value of largest size. A coupling is the size of eQVzz/h, for the isotope's tabulated quadrupole moment Q (Stone, IAEA, INDC(NDS)-0833, 2021). A site's number counts its element's sites in the structure's order.", "Spin–orbit coupling is left out, which can move the gradients at and beside Hg and Te. In our tests it moved some heavy elements' by next to nothing, and Bi's in Bi₂Se₃ by over half.", "We haven't compared a gradient at Hg with measurement, so the known error doesn't cover it.", "The remaining notes are on the crystal's structure and ground state.", "With spin–orbit coupling a gap in r²SCAN+rVV10 is usually too narrow, so it needn't be nearer the real one than the gap without."], "caution": "The crystal's structure or ground state is in some doubt; see the notes after the results.", "values": {"sites": {"Hg": {"Vzz_1e21_V_per_m2": -0.31, "asymmetry": 0.0, "Vzz_axis": "along c (towards a neighbouring Te)", "isotope": "201Hg", "quadrupole_coupling_size_MHz": 2.92, "highest_NQR_line_MHz": 1.46}, "Cd": {"Vzz_1e21_V_per_m2": 0.54, "asymmetry": 0.0}, "Te1": {"Vzz_1e21_V_per_m2": 8.41, "asymmetry": 0.0}, "Te2": {"Vzz_1e21_V_per_m2": -6.79, "asymmetry": 0.0}}}, "structure": {"cell": {"a": 4.606, "c": 7.556}, "sites": [["Hg", "1a", 0, 0, 0], ["Cd", "1b", "1/3", "2/3", 0.4985], ["Te", "1a", 0, 0, 0.3747], ["Te", "1b", "1/3", "2/3", 0.8731]], "relaxed_in": "r²SCAN+rVV10", "starting_structure": "a calculated one from the Open Quantum Materials Database"}, "ground_state": {"method": "r²SCAN+rVV10", "program": "dft", "energy_above_hull_meV_per_atom": 9, "magnetic_order": "none"}, "notes_on_the_results": {"notes": ["The remaining notes are on the crystal's structure and ground state.", "In r²SCAN+rVV10, a gap as narrow as this crystal's is often half the real one, or less."]}, "run_times": {"this_property": ["r²SCAN+rVV10 single point with electric field gradients (4 atoms, 320 k-points): 21 s on 4 vCPUs (Intel Xeon)."]}}